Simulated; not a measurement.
{"formula": "Na2PtSe2", "space_group": "Cmc2_1", "property": "point defect", "of": {"defect": "interstitial H"}, "method": {"name": "DD-RSH-CAM supercell at one k-point, with the atoms held where r²SCAN left them after a search in PBEsol, and corrected for its size", "program": "VASP 6.6.1, with our DFT code for the band gap and the permittivities, our DFT code for the step to the valence-band top, and pydefect 0.10.1 for the correction", "known_error": "Hydrogen's levels were 0.13 eV from measured ones on average in eight semiconductors. Any check of this hybrid's levels against measurement, here or in the notes, used r²SCAN's step from the supercell's highest filled level to the valence-band top. None was repeated with the hybrid's own step, which is used here. That step is calculated in our DFT code, and is taken to be the same in VASP."}, "notes": ["Charges from +1 to −1 were calculated, in a supercell of 50 atoms whose images lie 10.7 Å apart. There, at one mean-value k-point, away from Γ, VASP relaxed 15 defect structures with PBEsol, and then, with r²SCAN, the best at each charge that the defect held. A relaxation stops, often at its first step in the second functional, once it is predicted to gain under 4 meV more in the first or 8 meV in the second, and that gain is counted. One that runs out of steps may have up to 50 meV left. The size correction (after Kumagai and Oba) uses a static permittivity of 7.9 to 16.2 by axis.", "Only its likeliest places were calculated, so a lower one may have been missed. Only the nearest neighbours are listed, so longer bonds may be left out.", "The remaining notes are on the crystal's structure and ground state.", "The gap in r²SCAN is typically 20 to 30% too narrow, by our tests."], "structure": {"cell": {"a": 3.709, "b": 10.748, "c": 11.309}, "sites": [["Na", "4a", 0, 0.0618, 0], ["Na", "4a", 0, 0.3253, 0.2287], ["Pt", "4a", 0, 0.3632, 0.882], ["Se", "4a", 0, 0.0511, 0.2611], ["Se", "4a", 0, 0.2225, 0.503]], "relaxed_in": "r²SCAN", "starting_structure": "a calculated one from the Materials Project"}, "values": {"host_band_gap_eV": 2.38, "stable_charges": [1, -1], "transition_levels": [{"charges": "+1/-1", "above_valence_band_eV": 1.34, "below_conduction_band_eV": 1.04}]}, "ground_state": {"method": "r²SCAN", "program": "our DFT code", "energy_above_hull_meV_per_atom": 0, "magnetic_order": "none"}, "notes_on_the_results": {"notes": ["VASP then ran DD-RSH-CAM on four of the defect's structures and on the perfect cell, with the atoms held. Those are the states that were stable in r²SCAN or might become so, and the hybrid hasn't tested any other charge. The valence-band top is the perfect cell's highest level, moved by DD-RSH-CAM's own step from its k-point to the true top, and the gap of 2.4 eV is DD-RSH-CAM's by our DFT code. These values leave out spin–orbit coupling, which narrows the ground state's gap by 0.02 eV. The step from the perfect cell's highest filled level to the valence-band top is 0.25 eV, by two DD-RSH-CAM runs in our DFT code on r²SCAN's structures: the perfect supercell at its one k-point, and the crystal's own cell on a k-mesh. Having only one k-point shifts that level, usually downwards through the exact exchange, and counting the step from it cancels that error. DD-RSH-CAM's share of exact exchange falls from 100% at short range to 15% at long range, which is the inverse of the crystal's electronic permittivity, and is half way between at 0.4 Å. Where a band edge is made of d levels whose shell isn't full, DD-RSH-CAM's gap can be far too wide: by 1 to 3 eV in the monoxides from MnO to NiO (Liu et al., 2020, J. Phys.: Condens. Matter 32, 015502). In our tests it is 0.7 eV too wide in TiO₂, whose shell is empty, and in LiCoO₂, whose cobalt has no moment, it is 6.5 eV where HSE06 gives 4.2.", "As the Fermi level rises through the gap, the defect's charge goes from +1 to −1. (+1/−1) lies 1.34 eV above the valence-band top and 1.04 eV below the conduction-band bottom. It takes more than one electron at once (negative U), and there the charge 0 lies 0.28 eV higher.", "Counting from the valence-band top, the study from r²SCAN's energies, in HSE06's gap of 1.8 eV, has (+1/−1) at 0.89 eV. That puts (+1/−1) 0.94 eV below HSE06's conduction-band bottom.", "At a charge of +1, it has 1 Se at 1.55 Å. At a charge of −1, it has 1 Pt at 1.58 Å, and one Se atom has moved 0.9 Å away from it.", "The remaining notes are on the crystal's structure and ground state.", "An estimate puts this formula's other structure higher. It rests on a stored DFT result in our DFT code's r²SCAN+rVV10, shifted by a fit to the scale of our DFT code's r²SCAN. Only the shift depends on a structure that a learned potential relaxed."]}, "run_times": {"this_property": ["Our DFT code, r²SCAN DFPT permittivity and Born charges with their ground state (10 atoms, 80 k-points, further k-points of its own for the field's response): 47 s on 16 vCPUs (AMD EPYC).", "Our DFT code, RPA@r²SCAN dielectric matrix at one q-point with its ground state (10 atoms, 3 k-points, 940 empty bands, 150 eV screening cutoff): 36 s on 16 vCPUs (Intel Xeon).", "Our DFT code, DD-RSH-CAM single point (10 atoms, 96 k-points): 1.7 min on 16 vCPUs (AMD EPYC).", "Our DFT code, DD-RSH-CAM's screened stand-in single point with band energies (10 atoms, 96 k-points, bands at 4 k-points): 4.1 min on 16 vCPUs (Intel Xeon).", "Our DFT code, r²SCAN single point (10 atoms, 48 k-points): 9 s on 4 vCPUs (AMD EPYC).", "Our DFT code, HSE06 single point with band energies (10 atoms, 96 k-points, bands at 4 k-points): 2.0 min on 16 vCPUs (AMD EPYC).", "Our DFT code, r²SCAN single point with band energies (10 atoms, 96 k-points, bands at 4 k-points): 14 s on 4 vCPUs (AMD EPYC).", "Our DFT code, r²SCAN DFPT Γ-point phonons, permittivity and Born charges with their ground state (10 atoms, 80 k-points, further k-points of its own for the field's response): 51 s on 16 vCPUs (AMD EPYC).", "pydefect, finite-size charge corrections, 21 runs: 2 to 3 s each on 4 vCPUs, summing to 45 s.", "Our DFT code, DD-RSH-CAM single point of the perfect supercell for the step to the valence-band top (50 atoms, 1 k-point): 39 s on 16 vCPUs (Intel Xeon).", "Our DFT code, DD-RSH-CAM single point with band edges for the step to the valence-band top (10 atoms, 105 k-points): 64 s on 16 vCPUs (Intel Xeon).", "Its runs, timed or not, include those on the perfect crystal, and the semilocal search for the defect's structures."]}}